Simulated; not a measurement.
{"formula": "La2Sn3", "space_group": "P4/mbm", "property": "Mössbauer parameters", "of": {"nucleus": "119Sn"}, "method": {"name": "r²SCAN", "program": "dft", "known_error": "In our tests its isomer shifts missed 27 measured ones by 0.12 mm/s on average, and its splittings were typically a quarter off, and too large for tin(II)."}, "notes": ["The parameters are for atoms at rest. Velocities are for the γ ray of 23.87 keV. The splitting has the sign of eQVzz, for the excited level's tabulated quadrupole moment Q of −132 mb (Stone, IAEA, INDC(NDS)-0833, 2021). A site's number counts its element's sites in the structure's order.", "The isomer shift is against CaSnO₃ or SnO₂, from the density at the nucleus by a straight line that is fitted to the measured shifts of 27 sites. How well it ranks similar crystals hasn't been tested.", "Spin–orbit coupling is left out, which can move the gradients at and beside Sn. In our tests it moved some heavy elements' by next to nothing, and Bi's in Bi₂Se₃ by over half."], "caution": "The crystal's structure or ground state is in some doubt; see the notes after the results.", "structure": {"cell": {"a": 8.089, "c": 4.709}, "sites": [["La", "4g", 0.1782, 0.6782, 0], ["Sn", "2b", 0, 0, 0.5], ["Sn", "4h", 0.3744, 0.8744, 0.5]], "relaxed_in": "r²SCAN", "starting_structure": "a calculated one from the Alexandria database"}, "values": {"sites": {"Sn1": {"isomer_shift_mm_per_s": 2.52, "quadrupole_splitting_mm_per_s": 1.71, "Vzz_1e21_V_per_m2": -20.6, "asymmetry": 0, "Vzz_axis": "along c"}, "Sn2": {"isomer_shift_mm_per_s": 2.09, "quadrupole_splitting_mm_per_s": 1.46, "Vzz_1e21_V_per_m2": -17.6, "asymmetry": 0.01, "Vzz_axis": "along c"}}, "mean_isomer_shift_mm_per_s": 2.23}, "ground_state": {"method": "r²SCAN", "program": "dft", "energy_above_hull_meV_per_atom": 45, "magnetic_order": "none"}, "notes_on_the_results": {"notes": ["By Löwdin's projections, Sn1's valence shell holds 1.59 s and 2.62 p electrons, of which the p orbital along the axis of Vzz holds 1.10 electrons, and the two across it 0.76 each on average; Sn2's valence shell holds 1.39 s and 2.86 p electrons, of which the p orbital along the axis of Vzz holds 1.11 electrons, and the two across it 0.88 each on average. These counts move charge from anions to cations, so they compare only between sites with like neighbours, and to about 0.03 electron. In our tests such counts followed large changes of a gradient, but not always those of about 10%. In a few test crystals an s electron was worth about +3.6 mm/s of shift, and a p electron −0.4.", "The remaining notes are on the crystal's structure and ground state.", "The crystal lies 45 meV per atom above another structure of this formula, one from the Materials Project in space group P-1."]}, "run_times": {"this_property": ["r²SCAN single point with electric field gradients (10 atoms, 1,200 k-points): 19 s on 16 vCPUs (AMD EPYC).", "r²SCAN single point with electric field gradients (10 atoms, 576 k-points): 33 s on 4 vCPUs (Intel Xeon).", "r²SCAN single point (10 atoms, 300 k-points): 25 s on 4 vCPUs (AMD EPYC).", "Together these used 8.9 vCPU-minutes."]}}